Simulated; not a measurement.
{"formula": "CeAu3Al7", "space_group": "R-3c", "property": "Bader charges", "method": {"name": "r²SCAN, with Bader's analysis of the density", "program": "our DFT code", "known_error": "In our tests on over 100 crystals, our DFT code's and VASP's mean charges of an element differed by 0.01 e in the median, and by about 0.3 e at most, in perchlorates, where our DFT code's match a calculation with all the electrons."}, "notes": ["Sites are numbered by element in the order of the structure's list, and are given only where an element's atoms differ by 0.05 e or more.", "A Bader charge is not an oxidation state: in a salt it's usually smaller, and in an alloy it also counts how the atoms share the space.", "Our own script averages the atoms' charges, and gives any maximum of the density on a bond between two like atoms of a non-metal or metalloid to those atoms.", "Electrons between the atoms, as in an electride, count as an atom's unless the density has a maximum there.", "The values leave out spin–orbit coupling.", "The remaining notes are on the crystal's structure and ground state.", "r²SCAN leaves the 4f electron of trivalent Ce at the Fermi level, which can make an insulator a metal. A partly filled 4f shell has several states in r²SCAN, and a calculation can end in one that is up to 0.1 eV per atom above the lowest.", "r²SCAN can give a metal moments that are too large, or that the real one lacks, and can choose the wrong order."], "caution": "The crystal's structure or ground state is in some doubt; see the notes after the results.", "values": {"mean_charges_e": {"Ce": 1.47, "Au": -3.49, "Al": 1.28}, "charges_of_unlike_sites_e": {"Al1": 1.33, "Al2": 1.28}, "mean_basin_volumes_Å3": {"Ce": 20.4, "Au": 35.2, "Al": 10.7}}, "structure": {"cell": {"a": 8.12, "c": 21.135}, "sites": [["Ce", "6b", 0, 0, 0], ["Au", "18e", 0.3215, 0, 0.25], ["Al", "6a", 0, 0, 0.25], ["Al", "36f", 0.0102, 0.2042, 0.1371]], "relaxed_in": "r²SCAN", "starting_structure": "a measured one from the Crystallography Open Database"}, "ground_state": {"method": "r²SCAN", "program": "our DFT code", "energy_above_hull_meV_per_atom": 20, "magnetic_order": "antiferromagnetic", "kind_of_order_is_decided_in_this_method": false}, "notes_on_the_results": {"notes": ["The remaining notes are on the crystal's structure and ground state.", "The magnetic order is undecided, since the states that were compared may fill their orbitals differently."]}, "run_times": {"this_property": ["Our DFT code, r²SCAN single point with Bader charges (44 atoms, 108 k-points, spin-polarised): 4.5 min on 16 vCPUs (AMD EPYC)."]}}